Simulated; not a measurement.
{"formula": "La2In5Ga", "space_group": "Amm2", "property": "Bader charges", "method": {"name": "r²SCAN, with Bader's analysis of the density", "program": "our DFT code", "known_error": "In our tests on over 100 crystals, our DFT code's and VASP's mean charges of an element differed by 0.01 e in the median, and by about 0.3 e at most, in perchlorates, where our DFT code's match a calculation with all the electrons."}, "notes": ["Sites are numbered by element in the order of the structure's list, and are given only where an element's atoms differ by 0.05 e or more.", "A Bader charge is not an oxidation state: in a salt it's usually smaller, and in an alloy it also counts how the atoms share the space.", "Our own script averages the atoms' charges, and gives any maximum of the density on a bond between two like atoms of a non-metal or metalloid to those atoms.", "Electrons between the atoms, as in an electride, count as an atom's unless the density has a maximum there."], "structure": {"cell": {"a": 4.962, "b": 6.926, "c": 12.24}, "sites": [["La", "2a", 0, 0, 0], ["La", "2b", 0.5, 0, 0.3451], ["In", "2a", 0, 0, 0.5248], ["In", "4d", 0, 0.2245, 0.7508], ["In", "4e", 0.5, 0.2276, 0.6039], ["Ga", "2b", 0.5, 0, 0.8181]], "relaxed_in": "r²SCAN", "starting_structure": "a calculated one from the Open Quantum Materials Database"}, "values": {"mean_charges_e": {"La": 1.35, "In": -0.43, "Ga": -0.55}, "charges_of_unlike_sites_e": {"In1": -0.46, "In2": -0.41, "In3": -0.44}, "mean_basin_volumes_Å3": {"La": 24.7, "In": 27.3, "Ga": 24.6}}, "ground_state": {"method": "r²SCAN", "program": "our DFT code", "energy_above_hull_meV_per_atom": 28, "magnetic_order": "none"}, "run_times": {"this_property": ["Our DFT code, r²SCAN single point with Bader charges (8 atoms, 420 k-points): 47 s on 4 vCPUs (Intel Xeon)."]}}